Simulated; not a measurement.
{"formula": "NdB4", "space_group": "P4/mbm", "property": "relaxed structure and ground state", "method": {"name": "SCAN", "program": "VASP 6.6.1", "in_general": "The crystal is relaxed with density functional theory in VASP, a plane-wave PAW code, using SCAN, a meta-GGA functional, with spin. DFT starts from a learned potential's guess (PET-MAD or PET-OMat) where that lies near the starting structure, and from the starting structure too where the guess goes far. A few collinear magnetic orders are tried wherever a moment survives, and the relaxation keeps the starting symmetry unless such an order lowers it. All this is at 0 K, for perfectly ordered crystals, without zero-point energy, spin–orbit coupling, a Hubbard U or long-range dispersion forces. VASP gives the energies, forces and stresses, and our own optimiser moves the atoms and the cell, with the stress corrected for the finite cutoff.", "caveats": ["Holding 4f in the core can leave false steps in formation energy against La and Lu, which keep it in the valence. We haven't measured them in SCAN. A frozen 4f shell overstates the lanthanides' contraction. In our r²SCAN tests against measured cells, insulators' volumes were typically 2% too large with Pr or Nd and 1 to 2% too small with Dy to Tm, against 0.5% too large with Y, La or Lu.", "Our PAW files hold the 4f electrons of Nd in the core, as those of a trivalent ion, so its 4f moments and levels are left out unless a method treats that shell by name."]}, "notes": ["Nd is calculated as trivalent, with its 4f electrons held in the core, so their moment and levels are left out.", "Holding 4f in the core can leave false steps in formation energy against La and Lu, which keep it in the valence. We haven't measured them in SCAN. A frozen 4f shell overstates the lanthanides' contraction. In our r²SCAN tests against measured cells, insulators' volumes were typically 2% too large with Pr or Nd and 1 to 2% too small with Dy to Tm, against 0.5% too large with Y, La or Lu."], "structure": {"cell": {"a": 7.21, "c": 4.11}, "sites": [["Nd", "4g", 0.1823, 0.6823, 0], ["B", "4e", 0, 0, 0.2049], ["B", "4h", 0.4118, 0.9118, 0.5], ["B", "8j", 0.0388, 0.174, 0.5]], "relaxed_in": "SCAN", "starting_structure": "a measured one from the Crystallography Open Database", "before_relaxation": {"space_group": "P4/mbm", "cell": {"a": 7.178, "c": 4.1}, "sites": [["Nd", "4g", 0.1831, 0.6831, 0], ["B", "4e", 0, 0, 0.2053], ["B", "4h", 0.4114, 0.9114, 0.5], ["B", "8j", 0.0392, 0.1749, 0.5]]}}, "values": {"volume_Å3_per_atom": 10.68, "density_g_per_cm3": 5.83, "formation_energy_eV_per_atom": -0.605, "band_gap_eV": 0.0, "magnetic_order_without_4f_moments": "none"}, "measured": ["Measured at an unlisted temperature: a = 7.178 Å and c = 4.100 Å (Journal of Alloys and Compounds 316, 4, 2001; COD 1511491). The relaxed volume is 1.1% larger. In the measured cell, the relaxed fractional coordinates put every atom within 0.01 Å of its measured place."], "notes_on_the_results": {"notes": ["Relaxed NdB₄: space group P4/mbm, 20 atoms in the primitive cell, 10.68 Å³ per atom, 5.83 g/cm³", "Neighbours: Nd has 18 B at 2.77 to 3.11 Å and 5 Nd (1 at 3.72 and 4 at 3.73 Å). B1 has 5 B (1 at 1.68 and 4 at 1.77 Å) and 4 Nd at 2.77 Å. B2 has 3 B (2 at 1.75 and 1 at 1.80 Å) and 6 Nd (4 at 2.91 and 2 at 3.11 Å). B3 has 5 B (1 at 1.75, 2 at 1.77 and 2 at 1.82 Å) and 4 Nd (2 at 2.80 and 2 at 2.88 Å).", "Formation energy: −0.605 eV per atom, from double hcp Nd (space group P6_3/mmc) and α-rhombohedral B (space group R-3m).", "Magnetism: no moments survive from a start with parallel spins. Nd's 4f moment is left out, since its 4f electrons are held in the core.", "Band gap (SCAN): none, so it is a metal. Its electrons could fill whole bands, but these overlap the next by at least 0.85 eV. The density of states at the Fermi level, averaged over about 0.1 eV, is 0.09 per eV per atom."]}, "run_times": {"this_calculation": ["The learned potential PET-OMat, first guess at the structure, which DFT may not use (20 atoms): 8 s on 4 vCPUs (AMD EPYC).", "VASP, SCAN single point, 2 runs (20 atoms): 1.8 min (24 k-points, spin-polarised, light settings) and 2.9 min (216 k-points) on 4 vCPUs (AMD EPYC).", "The learned potential PET-OMat, finite-difference Hessian to precondition DFT's relaxation, 2 runs (20 atoms): 10 s each on 4 vCPUs.", "VASP, SCAN relaxation, 2 runs (20 atoms, 3 steps): 3.0 min (90 k-points) and 4.1 min (216 k-points) on 16 vCPUs (AMD EPYC).", "VASP, SCAN single point with band energies (20 atoms, 216 k-points, bands at 77 k-points): 4.2 min on 16 vCPUs (AMD EPYC).", "Together these used 3.4 vCPU-hours."]}}